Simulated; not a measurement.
{"formula": "MnCrTeO6", "space_group": "C2/c", "property": "Bader charges", "method": {"name": "r²SCAN+U (U = 1.7 eV on Mn and 1 eV on Cr), with Bader's analysis of the density", "program": "our DFT code", "known_error": "In our tests on over 100 crystals, our DFT code's and VASP's mean charges of an element differed by 0.01 e in the median, and by about 0.3 e at most, in perchlorates, where our DFT code's match a calculation with all the electrons."}, "notes": ["A Bader charge is not an oxidation state: in a salt it's usually smaller, and in an alloy it also counts how the atoms share the space.", "Our own script averages the atoms' charges, and gives any maximum of the density on a bond between two like atoms of a non-metal or metalloid to those atoms.", "The values leave out spin–orbit coupling.", "The remaining notes are on the crystal's structure and ground state.", "In our tests on oxides, the gap in r²SCAN with a U missed measured ones by 0.5 eV on average, and was about as often too wide as too narrow.", "r²SCAN+U can choose the wrong magnetic order, or give one to a crystal that really has none.", "With a U, an order of the d orbitals can distort a crystal far more than it really does."], "caution": "The crystal's structure or ground state is in some doubt; see the notes after the results.", "structure": {"cell": {"a": 4.97, "b": 8.792, "c": 8.843, "beta": 92.13}, "sites": [["Mn", "4a", 0, 0, 0], ["Cr", "4e", 0, 0.3464, 0.25], ["Te", "4e", 0, 0.679, 0.25], ["O", "8f", 0.1616, 0.4867, 0.8696], ["O", "8f", 0.1741, 0.1627, 0.8718], ["O", "8f", 0.1867, 0.1862, 0.3654]], "relaxed_in": "r²SCAN+U (U = 1.7 eV on Mn and 1 eV on Cr)", "starting_structure": "a calculated one from the Alexandria database"}, "values": {"mean_charges_e": {"Mn": 1.89, "Cr": 1.91, "Te": 3.42, "O": -1.2}, "mean_basin_volumes_Å3": {"Mn": 8.6, "Cr": 7.4, "Te": 8.4, "O": 12.0}}, "ground_state": {"method": "r²SCAN+U", "program": "our DFT code", "energy_above_hull_meV_per_atom": 78, "magnetic_order": "ferromagnetic", "kind_of_order_is_decided_in_this_method": false}, "notes_on_the_results": {"notes": ["The remaining notes are on the crystal's structure and ground state.", "The crystal's relaxation began in space group P-31c with 18 atoms in the primitive cell, and didn't keep that symmetry.", "The magnetic order is undecided, since the lowest states are too close to rank with confidence.", "The gap depends on the order: in r²SCAN+U and on the same k-points, another state, with opposed spins and no net moment, has a gap that is 0.14 eV wider."]}, "run_times": {"this_property": ["Our DFT code, r²SCAN+U single point with Bader charges (36 atoms, 300 k-points, spin-polarised): 4.2 min on 16 vCPUs (AMD EPYC)."]}}